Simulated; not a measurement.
{"formula": "Ra2CrNbO6", "space_group": "Fm-3m", "property": "effective masses", "method": {"name": "r²SCAN+U without spin–orbit coupling or phonons, as the bare bands' conductivity masses, averaged over each edge's carriers at 300 K", "program": "The DFT code and BoltzTraP2 26.3.1"}, "notes": ["The distance to the next band is the least at one k-point, among the states within 0.1 eV of the edge.", "The masses are averaged over magnetic domains.", "The moments are held in their order, which a real crystal may have lost at 300 K. Another order, even of nearly the same energy, can halve or double a heavy mass.", "These masses can depend strongly on the U, and with the same U two codes differed by a quarter in one of our tests. Real carriers in such a crystal may hop as small polarons, which are left out.", "The remaining notes are on the crystal's structure and ground state.", "Nearly all the compounds of Ra from which the hull is built are copies of like elements' compounds, so a missing competing phase is likelier than usual.", "In our tests on oxides, the gap in r²SCAN with a U missed measured ones by 0.5 eV on average, and was about as often too wide as too narrow.", "r²SCAN+U can choose the wrong magnetic order, or give one to a crystal that really has none."], "caution": "Some of these results are doubtful; see the notes after them.", "structure": {"cell": {"a": 8.171}, "sites": [["Ra", "8c", 0.25, 0.25, 0.25], ["Cr", "4a", 0, 0, 0], ["Nb", "4b", 0.5, 0.5, 0.5], ["O", "24e", 0.2528, 0, 0]], "relaxed_in": "r²SCAN+U (U = 1 eV on Cr)", "starting_structure": "a guess, made by putting other elements into a known structure and scaling its cell"}, "values": {"electron_mass_mₑ": 0.76, "electron_density_of_states_mass_mₑ": 2.0, "effective_density_of_conduction_states_at_300_K_per_cm3": 6.9e+19, "distance_to_the_next_conduction_band_of_its_spin_eV": 0.03, "hole_mass_mₑ": 3.7, "hole_density_of_states_mass_mₑ": 4.5, "effective_density_of_valence_states_at_300_K_per_cm3": 2.4e+20, "distance_to_the_next_valence_band_of_its_spin_eV": 0.22}, "ground_state": {"method": "r²SCAN+U", "program": "dft", "energy_above_hull_meV_per_atom": 26, "magnetic_order": "antiferromagnetic"}, "notes_on_the_results": {"notes": ["The magnetic cell is twice as large as the crystal's primitive cell. That folds the bands, so the next band can be the same one, brought from another wavevector.", "The remaining notes are on the crystal's structure and ground state.", "The crystal lies 26 meV per atom above another structure of this formula, one built by analogy with a form of Ba₂CrNbO₆, in space group P6_3/mmc.", "In rougher runs, whose k-points may differ, another magnetic order lies only 1.4 meV per Cr above the one that is given, and has a gap in r²SCAN+U that is about 0.5 eV wider."], "on_the_method": {"known_error": "We have no test on magnets or on bands as narrow as its holes', whose masses depend strongly on the functional and the U, and whose real carriers often hop as small polarons."}}, "run_times": {"this_property": ["r²SCAN+U single point with band energies, 5 runs (20 atoms, 216 k-points, spin-polarised): from 21 s (bands at 30 k-points) to 95 s (bands at 225 k-points) on 16 vCPUs, summing to 4.5 min.", "BoltzTraP2, band interpolation and Boltzmann transport (20 atoms, 14 bands, 437 irreducible k-points): 8 s on 4 vCPUs (AMD EPYC).", "Together these used 72 vCPU-minutes."]}}